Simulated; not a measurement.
{"defect": "a dangling bond on Ga, backed by three N", "passivant": "Ge in place of the Ga", "place": "0.7 Å into the GaN from interface 1, the Ga face, (0001), of GaN under HfO₂", "stack": "HfO₂ on GaN(0001)", "series": ["one dangling bond's passivants (at H165, a dangling bond on Ga, backed by three N) in a stack of HfO₂ on GaN(0001), by the passivant"], "model": "The clean cell has 263 atoms and is 11.5 × 11.5 Å in the plane. It repeats 13 Å of GaN and 10 Å of amorphous HfO₂, with no vacuum. The cell is a periodic stack of 13 Å of GaN(0001), at its own r²SCAN lattice in the plane, and 10 Å of amorphous HfO₂, of about 9.7 g/cm³. The channel's two faces have 14 Ga–O, 12 N–Hf, 3 N–H and 1 Ga–H bonds. The film has just enough oxygen to close every shell. The learned potentials NEP89 and PET-MAD melted the film and cooled it over about 110 ps, with restraints that kept the faces' chosen bonds, the layers and a small dipole, and kept it from crystallising. It was chosen from several such quenches for a clean gap and a weak field in the channel, in r²SCAN. r²SCAN made and undid 12 defects in it, to let it settle, and relaxed its atoms and its period. A real interface has many local structures, and this is only one model.", "method": "Plane-wave PAW DFT in our DFT code, with waves that fade out about a cutoff of 510 eV and end at 561, the one k-point (¼, ¼, ¼) and 0.01 eV of Gaussian smearing. The meta-GGA r²SCAN and the screened hybrid HSE06 each relaxed all the atoms, at a fixed lattice. The learned potential PET-MAD, which knows no charge, relaxed 11 starts of the bare defect and 17 with the passivant, and proposed their forms. Rough neutral single points, and then the relaxed states' orbitals, suggested which charges could be stable with the Fermi level between about -1.1 and 4.5 eV on HSE06's scale below. No charge past ±4 was tried, nor past ±2 in a cell that differs from the clean one only by an O atom or an added H. r²SCAN relaxed the likeliest forms, and any that were built by rule, with the charge +1, 0 or −1 when bare and +4, +2, +1, 0, −2, −3 or −4 with the passivant. HSE06 relaxed the lowest of them, and further starts. Each charge's lowest state was then solved again with a free spin and a search for lower electronic states. A charge counts only if it stays at the defect, and its periodic images are removed by this study's own solution of Komsa and Pasquarello's model for layered dielectrics. The single points are only of the charges that HSE06 holds. So small a cell can't show a shallow level. A layer's band edges are calculated apart, in the same functional on a k-mesh, and lined up by the potential at its inner atoms. They are the bulk material's, and lack a thin layer's confinement, though a monolayer's are those of the lone sheet. A crystal's have r²SCAN's shift from spin–orbit coupling, which nothing else has, and a glass's lie in the tails of its bands. No energy has vibrations or temperature.", "known_errors": "Against 10 measured activation energies of H₂'s reaction with dangling bonds and of the H's loss, with zero-point terms, HSE06 was 0.35 eV off on average (16% of their size). That missed our marks, but beat predicting no change between like cases. The others' mean misses were: HISS 0.36 eV (17%), r²SCAN 0.39 eV (18%). At the Si and Ge of a channel, its barriers counted from H₂ in the gas were on average 0.33 eV too low (21%), and its energies to free an H atom 0.48 eV too high (18%). Some of the measured barriers count from H₂ dissolved in the oxide, which could move that first error by 0.1 eV (6%) either way. Those are all in Si, SiGe, SiC or SiO₂, and no other material's, passivant's or step's energy was checked. r²SCAN's anharmonic X–H stretches were on average 2.6% from 12 measured ones, some of them on free surfaces. That failed our check, as it did no better between like cases than predicting no change. Against 10 measured levels of dangling bonds at Si and SiC under SiO₂, HSE06 was 0.58 eV off on average (28% of the gap). That failed our check, as it did no better between like cases than predicting no change. On Si its +1/0 levels were on average 0.31 eV too low (28%), and its 0/−1 levels 0.13 eV too high (12%). On SiC those of a C adatom over a second-layer C, which may not be the measured centre, were 2.01 eV too high (62%). On the hollow site, which was tried afterwards, its +1/0 level was 0.43 eV too low (13%), and its 0/−1 level 0.92 eV too high (28%). Against 46 measured levels of main-group defects in bulk crystals, placed in the middle of such stacks' channels, HSE06 gave a value for 43, and was 0.13 eV off on average (7% of the gap). That missed our marks, but beat predicting no change between like cases. Against 24 measured levels of transition metals placed likewise, HSE06 was 0.18 eV off on average (13% of the gap). That passed our check. Against 9 measured levels in insulators, which are less surely assigned, HSE06 gave a value for 7, and was 0.54 eV off on average (8% of the insulator's calculated gap), mostly too low. That missed our marks, but beat predicting no change between like cases. Against 36 measured valence offsets at insulators, HSE06 was 0.73 eV off on average (36% of their size), mostly too low. That missed our marks, but beat predicting no change between like cases. HSE06's isotropic hyperfine couplings were a median of 22% from 9 measured ones. That missed our marks, but beat predicting no change between like cases. This stack's HSE06 barrier for holes from GaN into amorphous HfO₂, at its (0001) face, is 0.45 eV (75%) over the median of 5 laboratories' measurements, which span 1.1 eV. This stack's HSE06 barrier for holes from GaN into amorphous HfO₂, at its (000-1) face, is 0.71 eV (51%) under one laboratory's measurement. A 4×4 k-mesh moved r²SCAN's formation energies of seven defects by up to 0.03 eV (about 1%) in a stack on Si that is 12 Å wide, and a Si vacancy's by 0.18 eV (about 5%) in one of 11 Å. The search for forms had one round unless the method says two, and it can miss a lower one, above all in a glass. After one round, a harder search put some charge over 0.1 eV lower in r²SCAN in 18 of 70 random defects, by 0.55 eV on average (19% of those formation energies) and up to 1.3. After two, a third round did so in 8 of 50 others, by 0.47 eV on average (23% of those formation energies) and up to 1.0. A state with fewer than two unpaired electrons had our DFT code's light search for lower electronic states, and its standard one lowered none of 180 such states. In 139 defects, VASP's r²SCAN levels on the same structures differed by 0.02 eV on average (0.8% of the first layer's HSE06 gap). In 73 cases drawn at random, a wider search from another seed found a passivated form over 0.1 eV lower in r²SCAN for 21, by up to 3.44 eV (74% of its binding energy). In 69 cases, VASP's r²SCAN binding energy on the same structures differed by 0.03 eV on average (0.5%).", "notes": ["Bare: At a level outside the gap of GaN, one of the two charges would in time give its carrier to those bands. It stays at the defect here, since this thin cell's gap is wider or its own atoms hold it."], "conventions": "Edges, levels and orbitals count from each functional's own valence edge of GaN, where that layer comes nearest to the bare defect. A built-in field makes that edge vary with depth, which moves any energy that changes the charge. A binding energy is what it takes to remove the passivant, and a reaction energy is negative where passivation gives energy off. A solid element has its r²SCAN structure, a dense k-mesh, and no spin unless it's Cr, Mn, Fe, Co or Ni. A hybrid's energy for a metal is a doubtful zero, as the program often warned there of an unstable state, and its search lowered Co and Ni by 0.1 to 0.3 eV an atom. An energy at an edge or at mid-gap has the Fermi level there in GaN, and each defect in its lowest held charge. Atoms keep their numbers in the clean stack, added ones follow those, and z runs across the layers. Each near atom is at its periodic image nearest the defect, so a bond may cross the cell's edge. An IAO charge is an atom's charge in our DFT code's intrinsic atomic orbitals.", "band_edges_eV": {"HSE06": {"GaN": {"valence": 0.0, "conduction": 3.21}, "amorphous HfO₂": {"valence": -1.06, "conduction": 4.5}}, "HISS": {"GaN": {"valence": 0.0, "conduction": 4.06}, "amorphous HfO₂": {"valence": -1.24, "conduction": 5.12}}, "TASK": {"GaN": {"valence": 0.0, "conduction": 3.11}, "amorphous HfO₂": {"valence": -0.93, "conduction": 4.39}}, "r²SCAN": {"GaN": {"valence": 0.0, "conduction": 2.36}, "amorphous HfO₂": {"valence": -0.84, "conduction": 3.6}}, "G₀W₀ from HSE06, in the bulk crystal, on HSE06's scale, with no like correction to the defect's levels": {"known_error": "G₀W₀'s edges aren't shown to be better than the hybrids'. It has no vertex terms or vibrations, its gap of Si is 1.41 eV, or 26% over the 1.12 measured at room temperature, and a start from r²SCAN made seven crystals' gaps 6 to 15% narrower.", "GaN": {"valence": -0.8, "conduction": 3.11}}}, "reaction_energy_at_mid-gap_eV": {"exchanging atoms with Ge and α-Ga": {"HSE06": 1.2, "HISS": 1.35, "r²SCAN": 1.03}}, "effect on the gap of GaN": {"bare, it has a deep level in the gap; with the passivant, it has a deep level in the gap": ["HSE06", "HISS", "TASK", "r²SCAN"]}, "lowest_held_charges_as_the_Fermi_level_rises_through_that_gap": {"bare": {"HSE06": ["+1", "0"], "HISS": ["+1", "0", "−1"], "TASK": ["+1", "0", "−1"], "r²SCAN": ["+1", "0"]}, "passivated": {"HSE06": ["+2", "+1", "0"], "HISS": ["+2", "+1", "0"], "TASK": ["+2", "+1", "0"], "r²SCAN": ["+2", "+1", "0"]}}, "charge_transition_levels_eV": {"bare": {"+1/0": {"HSE06": 2.88, "HISS": 3.35, "TASK": 2.32, "r²SCAN": 2.18}, "0/−1": {"HSE06": 3.3, "HISS": 3.85, "TASK": 2.98, "r²SCAN": 2.68}}, "passivated": {"+2/+1": {"HSE06": 1.27, "HISS": 1.67, "TASK": 0.71, "r²SCAN": 0.61}, "+1/0": {"HSE06": 1.68, "HISS": 2.15, "TASK": 1.19, "r²SCAN": 1.09}}}, "agreement_of_the_functionals": {"all_give_the_reaction_with_the_elements_one_sign": true}, "bare_at_mid-gap_in_HSE06": [{"charge": "+1", "net_spin_moment_mu_B": 0, "atoms": [{"atom": "Ga150", "bonds_angstrom": {"N134": 1.873, "N132": 1.874, "N135": 1.882}, "bond_angles_degrees": [116.8, 118.4, 119.1], "iao_charge": 0.96, "iao_charge_in_the_clean_stack": 0.67}], "largest_move_of_a_host_atom_angstrom": {"within 5 Å": 0.47, "beyond": 0.05}, "localised_orbitals": [{"eV": 4.26, "spin": "both", "filling": 0.0, "share_on_the_near_atoms": 0.43, "largest_shares": {"Ga150": 0.23, "N135": 0.04, "N132": 0.04, "N134": 0.04}}], "included_correction_for_periodic_images_eV": 0.09}], "passivated_in_HSE06": [{"charge": "+2", "net_spin_moment_mu_B": 0, "atoms": [{"atom": "Ge264", "bonds_angstrom": {"N132": 1.804, "N134": 1.804, "N135": 1.811}, "bond_angles_degrees": [118.0, 119.4, 120.0], "iao_charge": 1.34}], "new_bonds_angstrom": {"N132–Ge264": 1.8, "N134–Ge264": 1.8, "N135–Ge264": 1.81}, "largest_move_of_a_host_atom_angstrom": {"within 5 Å": 0.14, "beyond": 0.09}, "localised_orbitals": [{"eV": 2.83, "spin": "both", "filling": 0.0, "share_on_the_near_atoms": 0.8, "largest_shares": {"Ge264": 0.41, "N132": 0.1, "N135": 0.1, "N134": 0.09}}], "included_correction_for_periodic_images_eV": 0.35}, {"charge": "+1", "net_spin_moment_mu_B": 1, "atoms": [{"atom": "Ge264", "bonds_angstrom": {"N134": 1.9, "N132": 1.904, "N135": 1.914}, "bond_angles_degrees": [107.8, 109.2, 109.3], "iao_charge": 0.98}], "new_bonds_angstrom": {"N132–Ge264": 1.9, "N134–Ge264": 1.9, "N135–Ge264": 1.91}, "largest_move_of_a_host_atom_angstrom": {"within 5 Å": 0.09, "beyond": 0.05}, "hirshfeld_spins": {"Ge264": 0.53, "N135": 0.1, "N132": 0.1, "N134": 0.09}, "hyperfine_couplings_MHz": [{"atom": "Ge264", "isotope": "Ge-73", "isotropic": -431.6, "principal_values": [-480.3, -407.3, -407.0]}, {"atom": "Ga117", "isotope": "Ga-69", "isotropic": 44.5, "principal_values": [37.8, 38.3, 57.5]}, {"atom": "Ga120", "isotope": "Ga-69", "isotropic": 43.0, "principal_values": [36.5, 37.0, 55.5]}, {"atom": "N135", "isotope": "N-14", "isotropic": 24.6, "principal_values": [19.1, 19.1, 35.6]}], "localised_orbitals": [{"eV": 0.35, "spin": "up", "filling": 1.0, "share_on_the_near_atoms": 0.85, "largest_shares": {"Ge264": 0.44, "N132": 0.11, "N135": 0.11, "N134": 0.1}}, {"eV": 2.53, "spin": "down", "filling": 0.0, "share_on_the_near_atoms": 0.86, "largest_shares": {"Ge264": 0.47, "N135": 0.09, "N132": 0.09, "N134": 0.08}}], "included_correction_for_periodic_images_eV": 0.09, "near_atoms_angstrom": {"Ge264": [0.01, -0.02, -0.32], "N135": [0.48, 1.72, -0.96], "N132": [-1.72, -0.48, -0.99], "N134": [1.29, -1.25, -0.99], "Ga144": [-0.9, 2.98, -0.39], "Ga149": [0.82, -3.06, -0.27], "Ga139": [3.09, -0.7, -0.46], "Ga146": [-2.21, -2.29, -0.42], "O164": [0.4, -2.83, 1.49], "Ga147": [-3.12, 0.8, -0.29], "Ga136": [2.29, 2.29, -0.31], "O159": [-1.0, 2.89, 1.52], "Ga120": [0.47, 1.77, -2.98], "Ga117": [-1.75, -0.5, -2.99], "Ga119": [1.33, -1.28, -2.99], "O154": [3.21, -0.54, 1.41], "N105": [0.02, -0.01, -3.61]}}, {"charge": "0", "net_spin_moment_mu_B": 0, "atoms": [{"atom": "Ge264", "bonds_angstrom": {"N134": 2.039, "N132": 2.045, "N135": 2.057}, "bond_angles_degrees": [98.2, 99.1, 99.9], "iao_charge": 0.64}], "new_bonds_angstrom": {"N132–Ge264": 2.05, "N134–Ge264": 2.04, "N135–Ge264": 2.06}, "largest_move_of_a_host_atom_angstrom": {"within 5 Å": 0.04, "beyond": 0.01}, "localised_orbitals": [{"eV": 0.96, "spin": "both", "filling": 1.0, "share_on_the_near_atoms": 0.87, "largest_shares": {"Ge264": 0.46, "N132": 0.11, "N135": 0.11, "N134": 0.09}}], "included_correction_for_periodic_images_eV": 0.0}], "higher_forms_with_the_passivant": {"charge +2": {"r²SCAN": [{"eV_higher": 0.71, "net_spin_moment_mu_B": 0, "new_bonds_angstrom": {"N132–Ge264": 1.88, "N134–Ge264": 1.86, "N135–Ge264": 1.97, "O164–Ge264": 1.93}}]}}, "charges_tried_and_not_held_with_the_passivant": {"r²SCAN": {"+4": "a hole lay in the stack's own filled states, wholly or in part", "−2": "an electron lay in the stack's own empty states, wholly or in part", "−3": "an electron lay in the stack's own empty states, wholly or in part", "−4": "an electron lay in the stack's own empty states, wholly or in part"}}, "run_times": ["r²SCAN relaxation in our DFT code, 6 runs (262 to 263 atoms): 158 to 1,145 s each on 16 vCPUs (AMD EPYC, Intel Xeon).", "search of the defect's forms with the learned potential PET-MAD, 2 runs (262 atoms): 109 to 155 s each on 16 vCPUs (Intel Xeon).", "r²SCAN single point with a search for lower states in our DFT code, 4 runs (262 to 263 atoms): 174 to 245 s each on 32 vCPUs (AMD EPYC).", "r²SCAN rough single points on the proposed forms in our DFT code, 3 runs (262 atoms): 187 to 277 s each on 16 vCPUs (AMD EPYC, AMD EPYC 9755).", "HSE06 relaxation in our DFT code (263 atoms): 33 s on one H200.", "HSE06 single point with a search for lower states in our DFT code, 4 runs (262 to 263 atoms): 1,140 to 4,549 s each on 32 vCPUs (AMD EPYC, AMD EPYC 9755, Intel Xeon).", "HSE06 relaxation in our DFT code, 3 runs (262 atoms): 409 to 1,496 s each on 32 vCPUs (AMD EPYC 9755, Intel Xeon).", "HISS single point with a search for lower states in our DFT code, 6 runs (262 atoms): 69 to 128 s each on one H100.", "HISS single point with a search for lower states in our DFT code (263 atoms): 1,463 s on 32 vCPUs (AMD EPYC).", "TASK single point with a search for lower states in our DFT code, 6 runs (262 atoms): 18 to 29 s each on one H100.", "TASK single point with a search for lower states in our DFT code (263 atoms): 170 s on 32 vCPUs (AMD EPYC).", "r²SCAN relaxation in our DFT code, 11 runs (262 atoms): 13 to 36 s each on one H100.", "r²SCAN single point with a search for lower states in our DFT code, 3 runs (262 atoms): 18 to 29 s each on one H100.", "HSE06 relaxation in our DFT code, 3 runs (262 atoms): 21 to 32 s each on one H100.", "HSE06 single point with a search for lower states in our DFT code, 3 runs (262 atoms): 63 to 106 s each on one H100."]}